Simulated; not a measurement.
{"formula": "Hf2Rh5Ge", "space_group": "Pbam", "property": "orbital make-up of the electronic states", "method": {"name": "r²SCAN, with Löwdin's projections of the states", "program": "our DFT code", "known_error": "In our tests on 61 crystals, our DFT code and VASP agreed within 0.05 eV on a centre and 1 point on a share nine times in ten, but another choice of orbitals often changes a share by 10 to 60% of itself, and typically moves a centre by 0.1 eV, or by 0.3 for an early metal's d and 0.7 for a metal's p."}, "notes": ["Our DFT code projects the states on free atoms' orbitals, made orthogonal by Löwdin's method, and our own script averages over energy, so counts and shares are approximate.", "A shell's centre is the mean energy of the middle 80% of its filled states, over all its element's atoms, and its marks are the means around their 10% and 90% points. Its count includes its share of the bonds, so a formally empty shell has one too.", "Energies are from the Fermi level, and states are counted down to −12 eV, or −17 for Hf 5d, Ge 4s and Ge 4p. A shell may have gaps between its marks, so its centre is a mean and needn't be a level. Weight in a distant band can pull a mark far out, and the centre too.", "Densities of states are of both spins, and are converged to about 5%, except beside narrow peaks and in dips. Those at the Fermi level are averaged over about 0.1 eV, so beside a steep edge they take in its tail.", "The rest of the states lies in shells that aren't named, such as most elements' outer s, or in no orbital, as between the atoms. Most metals' empty p shells aren't projected on, so their neighbours' counts and shares take in part of that weight.", "These states are calculated without spin–orbit coupling, which would split Hf 5d."], "values": {"filled_shells": {"Hf 5d": {"electrons_per_atom": 2.8, "centre_eV": -3.32, "lower_mark_eV": -5.4, "upper_mark_eV": -1.1}, "Rh 4d": {"electrons_per_atom": 8.3, "centre_eV": -2.79, "lower_mark_eV": -4.8, "upper_mark_eV": -1.0}, "Ge 4s": {"electrons_per_atom": 1.3, "centre_eV": -9.84, "lower_mark_eV": -10.5, "upper_mark_eV": -5.1}, "Ge 4p": {"electrons_per_atom": 2.8, "centre_eV": -4.24, "lower_mark_eV": -6.1, "upper_mark_eV": -1.3}}, "states_at_the_fermi_level_per_eV_per_atom": 0.43, "mean_states_per_eV_per_atom_in_ranges_from_the_fermi_level": {"−1.5 to 0 eV": 0.87, "−0.3 to 0 eV": 0.45, "0 to 0.3 eV": 0.36, "0 to 1.5 eV": 0.28}, "shares_at_the_fermi_level_percent": {"Rh 4d": 82, "Hf 5d": 7, "Ge 4p": 3, "Ge 4s": 1, "the rest": 7}, "states_at_the_fermi_level_per_eV_per_atom_of_its_element": {"Hf 5d": 0.12, "Rh 4d": 0.57, "Ge 4s": 0.021, "Ge 4p": 0.12}}, "structure": {"cell": {"a": 5.524, "b": 10.843, "c": 4.028}, "sites": [["Hf", "4g", 0.1818, 0.1403, 0], ["Rh", "2b", 0, 0, 0.5], ["Rh", "4g", 0.1895, 0.3927, 0], ["Rh", "4h", 0.0642, 0.7442, 0.5], ["Ge", "2d", 0, 0.5, 0.5]], "relaxed_in": "r²SCAN", "starting_structure": "a calculated one from the Alexandria database"}, "ground_state": {"method": "r²SCAN", "program": "our DFT code", "energy_above_hull_meV_per_atom": 0, "magnetic_order": "none"}, "notes_on_the_results": {"notes": ["Within 1.5 eV of the Fermi level the density of states, per eV and atom and averaged over about 0.1 eV, is highest (1.34) at −1.20 eV. Within 1.5 eV of the Fermi level it is lowest (0.024) at +0.60 eV."]}, "run_times": {"this_property": ["Our DFT code, r²SCAN single point with density of states (16 atoms, 252 k-points, 1,152-point k-mesh for the density of states): 90 s on 16 vCPUs (Intel Xeon)."]}}